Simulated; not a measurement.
{"formula": "EuCu2Si2", "space_group": "I4/mmm", "property": "magnetic ordering temperature, exchange couplings and magnons", "method": {"name": "r²SCAN+U (U = 5.4 eV on Eu) linear response, with a classical Monte Carlo", "program": "The DFT code and UppASD 6.0.2"}, "notes": ["These values belong to the calculated collinear order, which may well not be the real one, and another order would have others.", "The spins are turned slightly, with all the electrons free to relax, and the energy is mapped on E = −Σ J e·e over pairs of unit vectors, so a positive J favours parallel spins.", "The model leaves out anisotropy, which can hold a collinear order against a small gain.", "The Curie–Weiss temperature is much rougher than an ordering temperature, and can have the wrong sign where couplings compete.", "A coupling's neighbours are the number of such pairs that an atom of its first site has, on average.", "The remaining notes are on the crystal's structure and ground state.", "r²SCAN puts Eu's filled 4f levels too high, which narrows the gap of a compound of divalent Eu or closes it, and its volume can be 5% too small. It also binds trivalent Eu too weakly, by about 0.6 eV for each Eu atom beyond its usual error, in our test against measurement.", "r²SCAN can choose the wrong magnetic order in a metal."], "caution": "Some of these results are doubtful; see the notes after them.", "values": {"neel_temperature_K": null, "mean_field_temperature_K": null, "curie_weiss_temperature_K": -42, "model_keeps_the_order": false, "magnon_bandwidth_meV": null, "mean_spins_with_what_they_induce_μB": {"Eu": 7.02}, "chief_couplings": [{"pair": "Eu–Eu", "distance_Å": 4.08, "neighbours": 4, "spins": "opposed", "J_meV": -1.8}, {"pair": "Eu–Eu", "distance_Å": 5.71, "neighbours": 8, "spins": "half opposed", "J_meV": -0.31}, {"pair": "Eu–Eu", "distance_Å": 5.77, "neighbours": 2, "spins": "parallel", "J_meV": -0.21}, {"pair": "Eu–Eu", "distance_Å": 5.77, "neighbours": 2, "spins": "parallel", "J_meV": -0.07}, {"pair": "Eu–Eu", "distance_Å": 9.13, "neighbours": 4, "spins": "opposed", "J_meV": 0.09}, {"pair": "Eu–Eu", "distance_Å": 9.13, "neighbours": 4, "spins": "opposed", "J_meV": 0.04}, {"pair": "Eu–Eu", "distance_Å": 9.96, "neighbours": 4, "spins": "opposed", "J_meV": 0.17}, {"pair": "Eu–Eu", "distance_Å": 9.96, "neighbours": 4, "spins": "parallel", "J_meV": 0.13}, {"pair": "Eu–Eu", "distance_Å": 11.42, "neighbours": 8, "spins": "parallel", "J_meV": -0.12}, {"pair": "Eu–Eu", "distance_Å": 11.55, "neighbours": 4, "spins": "parallel", "J_meV": -0.15}]}, "structure": {"cell": {"a": 4.083, "c": 9.853}, "sites": [["Eu", "2a", 0, 0, 0], ["Cu", "4d", 0, 0.5, 0.25], ["Si", "4e", 0, 0, 0.3782]], "relaxed_in": "r²SCAN", "starting_structure": "a calculated one from the Materials Project"}, "measured": ["Measurements find no magnetic order, down to 0.4 K, on a polycrystal (though single crystals were antiferromagnetic below about 10 K; quoted by Wang et al., Solid State Communications, 2010)."], "ground_state": {"method": "r²SCAN", "program": "dft", "energy_above_hull_meV_per_atom": 0, "magnetic_order": "antiferromagnetic"}, "notes_on_the_results": {"notes": ["Europium's couplings are weak, so they can be sensitive to the PAW data, to the U, and to the orbitals on which that acts, which here are orthogonalised pseudo-atomic ones.", "In this calculation it is a metal.", "All of one atom's couplings add up to: Eu +3.20 meV. In such a sum each counts as positive where it favours this order. The model fades them out between 12 and 24 Å, and each sum is of the faded ones, though the chief couplings are given whole. Couplings that aren't listed change these sums markedly. Pairs that the crystal's symmetry relates have different couplings in this order, which no Heisenberg model on a rigid lattice would give. The couplings are therefore averaged, and then add up to: Eu +3.60 meV. In the model, parallel spins lie 7.3 meV per spin above this order, with the structure held.", "Cooled in UppASD, the model ends in a spiral or canted state, 2.3 meV per spin below this order. That gain is 55.7% of the cooled state's energy. In that state the Eu–Eu pairs at 11.42 Å that are parallel in this order have a mean cosine of −1.00, and the Eu–Eu pairs at 12.80 Å that are parallel in this order have a mean cosine of −1.00. That is for the averaged couplings. With those that were calculated, a small turn lowers this order's energy markedly, so a canted state or another order may lie lower.", "In a classical Monte Carlo (UppASD) the cooled state orders at 23 K, against 31 K in mean field. Since that state isn't the collinear order that was calculated, neither of its temperatures is given as a value. Couplings from small turns may not hold so far from the calculated order, so they suggest only that turning some spins would lower it. The order's stiffness depends on distant couplings, which fade out of the model between 12 and 24 Å, so the Monte Carlo's figure is rough.", "The response is on a k-mesh of 675 points, with a smearing of 0.1 eV.", "A metal's distant couplings converge slowly. In our test on 142 metals of up to 16 atoms, by the force theorem, a k-mesh 1.5 times as fine, with the couplings faded out by 36 Å, changed the mean-field temperature by a median 1%. It changed those stiffnesses and magnon speeds that we would give as values by a median 3%, and one in ten by over 14%, and it reversed the order's stability against small turns in 9 of the metals."]}, "run_times": {"this_property": ["r²SCAN+U single point (10 atoms, 96 k-points, spin-polarised, light settings): 12 s on 4 vCPUs (AMD EPYC).", "r²SCAN+U single point with exchange couplings (10 atoms, 675 k-points, spin-polarised): 5.7 min on 16 vCPUs (Intel Xeon).", "UppASD, classical Heisenberg Monte Carlo temperature scan with the model's ground state (2 spins and 720 couplings per cell, supercells of some thousands of spins): 8.8 min on 2 vCPUs (AMD EPYC).", "Together these used 1.8 vCPU-hours."]}}